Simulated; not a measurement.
{"formula": "Zr2Se", "space_group": "Pnnm", "property": "lattice thermal conductivity", "of": {"temperature_K": 600}, "method": {"name": "the phonons' Boltzmann equation with three-phonon, four-phonon and isotope scattering but none by electrons, and wave-like tunnelling between branches, on forces from r²SCAN", "program": "The DFT code, phono3py 4.13 and FourPhonon 1.3, with our own scripts for the force constants", "known_error": "In our test on six metals, against the lattice's part in published calculations that have the electrons' scattering, three came within 15% and three were about 2 to 4 times too high, and four carbides and nitrides that we checked for their high values were 4 to 9 times too high."}, "notes": ["The conductivity is a mean over directions, for the perfect lattice as it is at 0 K, whether or not that survives to this temperature.", "The force constants were fitted to the forces in 40 randomly displaced supercells, without the long-range forces of Born charges, which need a gap.", "In r²SCAN the crystal has no gap, or one of under 0.1 eV. Heat that electrons carry, which is most of a good metal's, is left out, and so is their scattering of phonons. In our test, InAs, InSb and black phosphorus, whose calculated gaps are under 0.1 eV, came within 13% of their measured conductivities. Cu, TiC and θ-TaN came within 15% of the lattice's part in published calculations that have that scattering, but W was 4 times as high. Al was about 2 to 3.5 times as high as published even without it. TiN, HfN, TaC and NbC, which were checked for their high values, were 4 to 9 times as high as published lattice parts.", "The strongest bonds set the cubic forces' share, which says little of a loosely held atom.", "The carriers' medians are weighted by the heat that each mode carries, and that of the free path needn't be the product of the other two. These medians follow whichever modes still carry the heat, so more scattering can raise them.", "The carriers' speed along a direction is only its part that way, and the figures that name no direction are of the mean.", "Branches are counted from the lowest at each wavevector.", "The phonons' mesh has 117 wavevectors, and a listed mode's share of the heat is that of all its equivalent wavevectors together. The modes nearest Γ also stand for the longer waves that the mesh misses, so their shares, and those of the lowest frequencies, depend on the mesh.", "Tunnelling between branches is in the conductivity, and is left out of the shares of the heat and of the medians.", "The grains' walls are taken to scatter every phonon. The values by axis within one grain have the bulk crystal's tunnelling.", "An element's sites are numbered in the order in which the structure lists them.", "The heat capacity and the diffusivity too are the vibrations' alone.", "The supercells' electrons are smeared by 0.2 eV, which weakens any anomaly that comes from the Fermi surface.", "Wavevectors q are in the reciprocal axes of the conventional cell."], "caution": "The crystal's structure or ground state is in some doubt; see the notes after the results.", "structure": {"cell": {"a": 12.695, "b": 15.857, "c": 3.624}, "sites": [["Zr", "4g", 0.0322, 0.1105, 0], ["Zr", "4g", 0.0843, 0.5805, 0], ["Zr", "4g", 0.3002, 0.7038, 0], ["Zr", "4g", 0.3509, 0.4767, 0], ["Zr", "4g", 0.378, 0.9236, 0], ["Zr", "4g", 0.4213, 0.247, 0], ["Se", "4g", 0.078, 0.293, 0], ["Se", "4g", 0.1833, 0.8491, 0], ["Se", "4g", 0.2534, 0.0801, 0]], "relaxed_in": "r²SCAN", "starting_structure": "a measured one from the Crystallography Open Database"}, "values": {"conductivity_W_per_m_K": 3.0, "conductivity_by_axis_W_per_m_K": {"a": 2.3, "b": 2.2, "c": 4.6}, "isotopically_pure_conductivity_W_per_m_K": 3.1, "conductivity_in_100_nm_grains_W_per_m_K": 2.5, "conductivity_by_axis_within_one_100_nm_grain_W_per_m_K": {"a": 1.8, "b": 1.9, "c": 3.8}, "frequency_below_which_heat_is_carried_in_100_nm_grains_cm-1": {"50%": 84, "90%": 151}, "percent_of_heat_by_the_lowest_three_branches_in_100_nm_grains": 29, "lattice_thermal_diffusivity_mm2_per_s": 1.5, "isochoric_heat_capacity_MJ_per_m3_K": 2.01, "heat_carriers": {"median_free_path_nm": 13, "median_speed_km_per_s": 2.4, "median_lifetime_ps": 5.9, "percent_of_heat_capacity_that_carries_half_the_heat": 1.5}, "heat_carriers_along_the_best_direction": {"median_speed_km_per_s": 1.8, "median_lifetime_ps": 5.5, "percent_of_heat_capacity_that_carries_half_the_heat": 1.7}, "heat_carriers_along_the_worst_direction": {"median_speed_km_per_s": 1.5, "median_lifetime_ps": 5.6, "percent_of_heat_capacity_that_carries_half_the_heat": 0.64}, "frequency_below_which_heat_is_carried_cm-1": {"50%": 69, "90%": 143}, "percent_of_heat_by_frequency_cm-1": {"0 to 40": 24, "40 to 60": 19, "60 to 80": 13, "80 to 100": 13, "100 to 120": 13, "120 to 140": 6, "140 to 160": 5, "160 to 180": 3, "over 180": 3}, "percent_of_heat_by_branch": {"1": 15, "2": 12, "3": 9, "4": 7, "5": 8, "6": 5, "7 to 108": 44}, "modes_that_carry_the_most_heat": [{"branch": 3, "at": "q = (0, 0, 1/13)", "equivalent_wavevectors": 2, "frequency_cm-1": 36, "speed_km_per_s": 5.0, "lifetime_ps": 34, "percent_of_heat": 5.2}, {"branch": 4, "at": "q = (1/3, 0, 0)", "equivalent_wavevectors": 2, "frequency_cm-1": 47, "speed_km_per_s": 5.1, "lifetime_ps": 16, "percent_of_heat": 3.5}, {"branch": 5, "at": "q = (1/3, 0, 1/13)", "equivalent_wavevectors": 4, "frequency_cm-1": 60, "speed_km_per_s": 4.5, "lifetime_ps": 9.6, "percent_of_heat": 2.5}, {"branch": 5, "at": "q = (0, 1/3, 1/13)", "equivalent_wavevectors": 4, "frequency_cm-1": 56, "speed_km_per_s": 5.3, "lifetime_ps": 7.8, "percent_of_heat": 2.5}, {"branch": 1, "at": "q = (1/3, 1/3, 1/13)", "equivalent_wavevectors": 8, "frequency_cm-1": 34, "speed_km_per_s": 2.6, "lifetime_ps": 13, "percent_of_heat": 2.0}, {"branch": 2, "at": "q = (1/3, 1/3, 1/13)", "equivalent_wavevectors": 8, "frequency_cm-1": 43, "speed_km_per_s": 3.1, "lifetime_ps": 9.1, "percent_of_heat": 1.9}, {"branch": 1, "at": "q = (0, 1/3, 1/13)", "equivalent_wavevectors": 4, "frequency_cm-1": 24, "speed_km_per_s": 2.4, "lifetime_ps": 29, "percent_of_heat": 1.9}, {"branch": 1, "at": "q = (1/3, 1/3, 0)", "equivalent_wavevectors": 4, "frequency_cm-1": 34, "speed_km_per_s": 3.0, "lifetime_ps": 15, "percent_of_heat": 1.8}], "heat_capacity_weighted_anharmonic_linewidth_percent_of_frequency": 1.1, "cubic_forces_at_classical_thermal_displacements_percent_of_harmonic": 21, "four_phonon_percent_of_heat_carrying_phonons_scattering": 7, "tunnelling_percent_of_conductivity": 14}, "ground_state": {"method": "r²SCAN", "program": "dft", "energy_above_hull_meV_per_atom": 0, "magnetic_order": "none"}, "notes_on_the_results": {"notes": ["The conductivity would be 8% higher without four-phonon scattering, and 1% lower in the relaxation-time approximation.", "Our own correction for the longest sound waves, which phono3py's mesh samples poorly, gives 12% of the conductivity.", "Tunnelling isn't calculated again for the mean values without four-phonon scattering, with one isotope of each element and in grains, but is held at 0.44 W/(m K).", "By the fitted force constants, the lowest optical mode at Γ is 46 cm⁻¹, moving the atoms mostly along a, with 67% of its kinetic energy on Zr (24% on Zr6 and 23% on Zr3) and 33% on Se (17% on Se1); and the lowest mode of the waves that double the cell, at q = (0, 1/2, 0), is 26 cm⁻¹, moving the atoms mostly along a, with 70% of its kinetic energy on Zr (14% on Zr6 and 14% on Zr3) and 30% on Se (11% on Se1). Under 40 cm⁻¹ the fit can be off by tens of cm⁻¹, and can hide a weak instability.", "A separate calculation of its harmonic spectrum, by frozen waves, found no imaginary mode at its own wavevectors.", "The remaining notes are on the crystal's structure and ground state.", "Learned potentials relaxed some other structures of this formula and put them higher, and DFT didn't calculate them, so one may still be lower."]}, "run_times": {"this_property": ["Drawing of randomly displaced supercells: 2 s on 4 vCPUs (AMD EPYC).", "r²SCAN single point, 44 runs: from 1.7 min (144 atoms, 2×2×2 k-mesh) to 7.4 min (180 atoms, 2×2×2 k-mesh) on 16 vCPUs, summing to 2.4 h.", "phono3py and FourPhonon, phonon Boltzmann transport with three-phonon scattering and randomly sampled four-phonon processes, after a fit of force constants to given forces (36 atoms, 117 three-phonon q-points): 8.6 min on 16 vCPUs (AMD EPYC).", "Together these used 40 vCPU-hours."]}}